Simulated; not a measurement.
{"formula": "V2FeCo9", "space_group": "P4/mmm", "property": "optical response and colour of a metal", "method": {"name": "r²SCAN", "program": "dft", "known_error": "In our tests on 21 metals, its reflectance near 633 nm missed the measured one by 4 percentage points in the median, but by 19 to 28 in copper, TiN and AuAl₂, and in an earlier test by 38 in VN."}, "notes": ["The spectrum is that of independent particles, without local fields or spin–orbit coupling. The free electrons' damping isn't calculated, but taken as 0.1 eV. The transitions between bands are smeared by 0.1 eV, and their lifetimes, which would smooth peaks and dips, are left out.", "A reflectance is a flat surface's at normal incidence, and the colour is that of its mirror reflection in daylight. They and ε are means over polarisations. The film is free-standing and has that mean ε, and the sunlight is AM1.5G. The sphere is far smaller than the wavelength, and a value for a range is a mean over photon energy. The dip is the lowest clear local minimum from 390 to 750 nm, and its place is only rough.", "These are the figures of the magnetic order that is given, and can change much with that order. The plasma energy and colour can be far off if the moments are false.", "The lowest plasmon is taken as the first energy at which ε₁ rises through zero with an ε₂ under 2, or under 5 if that zero is sharp. The strongest peak of energy loss can lie far higher. Over 8 eV ε₁ often grazes zero, so the plasmon can be many eV wide, and another zero could have counted. Its energy hasn't been tested against measurement.", "The remaining notes are on the crystal's structure and ground state.", "r²SCAN puts the magnetic metals Cr, Fe and Co too low in energy beside many of their compounds, so one that has been made can seem unstable, most of all where that element is among its competing phases.", "r²SCAN can give a metal moments that are too large, or that the real one lacks, and can choose the wrong order."], "structure": {"cell": {"a": 3.518, "c": 10.641}, "sites": [["V", "2g", 0, 0, 0.3348], ["Fe", "1a", 0, 0, 0], ["Co", "1c", 0.5, 0.5, 0], ["Co", "2e", 0, 0.5, 0.5], ["Co", "2h", 0.5, 0.5, 0.3349], ["Co", "4i", 0, 0.5, 0.1674]], "relaxed_in": "r²SCAN", "starting_structure": "a calculated one from the Alexandria database"}, "values": {"unscreened_plasma_energy_of_free_electrons_eV": 3.85, "least_unscreened_plasma_energy_over_polarisations_eV": 3.31, "polarisation_of_plasmon_and_onset": "across c", "lowest_plasmon_eV": 12.18, "interband_onset_eV": null, "reflectance_percent": {"450 nm": 61, "550 nm": 63, "633 nm": 68, "650 nm": 68}, "permittivity_at_633_nm": {"ε1": -10, "ε2": 35}, "dip_in_reflectance": {"wavelength_nm": 480, "reflectance_percent": 60}, "interband_ε2": {"0.5 eV": 61, "0.75 eV": 57, "1 eV": 59, "1.25 eV": 55, "1.5 eV": 56, "2 eV": 33, "3 eV": 27, "5 eV": 5.3}, "plasmonic_quality_−ε1/ε2_at_633_nm": 0.29, "colour_CIELAB": {"L*": 84, "a*": 2, "b*": 2, "C*": 3}, "sunlight_absorbed_by_an_opaque_piece_percent": 33, "daylight_through_a_10_nm_film_percent": 14, "width_of_hyperbolic_range_eV": 0.0, "absorption_of_a_small_sphere_in_water_um2_per_um3": {"400 to 700 nm": 9.1, "700 to 1350 nm": 2.6}, "mean_interband_ε2_from_800_to_2500_nm": 57}, "ground_state": {"method": "r²SCAN", "program": "dft", "energy_above_hull_meV_per_atom": 70, "magnetic_order": "ferrimagnetic"}, "notes_on_the_results": {"notes": ["The free electrons' plasma energy is 3.85 eV (4.1 across c and 3.3 along c). The plasmon is given for light polarised across c, where the crystal conducts best. That polarisation's ε₁ first rises through zero at 0.59 eV, but with an ε₂ of 61 that is too damped to count as a plasmon. The lowest zero that is sharp, or has little loss, is the plasmon at 12.18 eV.", "Up to 8 eV, the mean ε₂ of the transitions between bands has a local peak of 4.9 at 7.1 eV. For light polarised across c, the ε₂ of the transitions between bands is already over 1 at 0.3 eV, the lowest energy that is looked at, so no onset is given. A clear window, in which it stays under 1 just above the plasmon, is looked for only where the plasmon lies under 5 eV.", "At 633 nm, depending on the polarisation, it reflects 67% across c and 70% along c, a contrast of 3 points.", "The absorption of a small sphere of it in water has no strong, clear peak between 0.5 and 5 eV, but rises to 79 μm² per μm³ by 5 eV. The sphere's plasmon needs ε₁ near −3.5 and a small ε₂.", "From 1.23 eV to 1.50 eV, ε₁ is negative for one polarisation and positive for another, and that is the widest of several such stretches. But to count as hyperbolic it has to be larger in size than ε₂ in both, and no such range is 0.05 eV wide. Within that stretch it comes nearest at 1.48 eV, where ε is −2.6 + 50i across c and 5.1 + 71i along c."]}, "run_times": {"this_property": ["r²SCAN single point with independent-particle optics (12 atoms, 726 k-points, 363-point k-mesh for the optics, 209 bands, k·p interpolation between the k-points, spin-polarised): 82 s on 16 vCPUs (AMD EPYC)."]}}